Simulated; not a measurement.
{"fragment": "Ni(Me-amd)2", "formula": "NiC8H18N4", "abbreviations": {"Me-amd": "N,N'-dimethylacetamidinate, C4H9N2"}, "face": "NiAl(100)", "about": "Part of a network of reactions for the thermal atomic layer deposition of NiAl on itself. The slab was cut from the crystal at rev-vdW-DF2's lattice (a = 2.881 Å), and is 8.6 Å thick, with its lowest 57% of atoms held and Al outermost. In rev-vdW-DF2 its surface energy is 26% above that of the lowest face that was tried, (110), at chemical potentials midway between those of the film's equilibria with its two neighbouring solids. In rev-vdW-DF2's tests of this slab with Cl, CO and an adatom, a finer k-mesh than the energies' moved an energy of adsorption by up to 0.02 eV (1.4%), a wider cell (where the site was the same) by 0.007 eV (0.4%), and more held layers by 0.03 eV (1.9%), where the percentages are of those energies' mean size.", "method": "Plane-wave PAW DFT. rev-vdW-DF2 made the structures and vibrations, from starts that learned potentials proposed, and r²SCAN+rVV10, optB88-vdW and RPBE are single points on those structures. optB88-vdW is close kin to rev-vdW-DF2, so their agreement shows little, and RPBE has no dispersion, so it binds large fragments too weakly. A star marks what is adsorbed. Each fragment is alone in its cell on a clean face, where a film that grows is crowded and rough. Energies are electronic, with no zero-point energy unless they say so. The slab is Al72Ni54, with its lowest 72 atoms held, in a cell of 1.49 nm² by 27.5 Å, with a dipole correction. Its k-mesh is 2×2 shifted for structures and 3×3 shifted for energies, which are extrapolated from a Gaussian smearing of 0.2 eV. Each energy had a search for lower electronic states. rev-vdW-DF2's also tested for a magnet, and the other methods have spin only where it found one. Free molecules and solids were relaxed in rev-vdW-DF2 too, in cells and meshes of their own, and each method has one cutoff for them and the slab. Atoms count as bonded within 1.22 times the sum of their covalent radii plus 0.1 Å, and hollows of different stacking aren't told apart. Wavenumbers are with the slab held still, so by the reduced mass the stretch of a bond to one of its atoms is too low, by up to about half where that atom is much the lighter.", "search": "The learned potential PET-MAD relaxed 112 starts, which were made by bringing the free molecule down onto the face, and as that could put its centre on the slab, 72 more that were docked. It then tried 96 changes to the lowest. Another learned potential relaxed 144 more starts. DFT relaxed 5 of the proposed structures. Its state came from none of those searches' starts, but from a second search or a saddle's descent.", "known_errors": ["Against 9 binding energies of H, O and small molecules on Ru, Rh and Ir, derived from measurements, the mean absolute error was 0.33 eV (29% of the mean size) in rev-vdW-DF2, 0.49 (43%) in r²SCAN+rVV10, 0.33 (29%) in optB88-vdW and 0.29 (25%) in RPBE. In rev-vdW-DF2, all of them were too strong. RPBE's error is mostly that of NH₃ and two alkanes, which it binds too weakly or not at all. In rev-vdW-DF2, 7 differences between them of over 0.2 eV (0.61 on average) were 25% off, and 100% had the right sign. So rev-vdW-DF2 missed our pass mark (0.2 eV and 25%, with differences under 50% off and 85% right in sign). Trends between faces are barely tested. No measured case had a halogen, a precursor or a large ligand, or was on Mo or a compound.", "In all 26 whole reactions that were checked against tabulated enthalpies (of metal halides, carbonyls and RuO₄), all four methods put the way from the gaseous precursor to the film too far uphill, by a mean 1.6 to 1.9 eV a molecule (47% to 57% of the mean size). Their spread doesn't show this error, and how it's shared among the steps is unknown.", "A random 75 early fragments were searched again, about three times as hard and from another seed. In rev-vdW-DF2 that found a state over 0.1 eV lower (3% of a mean formation energy) in 6 of them, by at most 0.8 eV. The larger ones among them had had about 50 to 65 starts on PET-MAD, where later ones have 112."], "adsorption_energy_eV": {"reaction": "Ni(Me-amd)2(g) → Ni(Me-amd)2*", "r²SCAN+rVV10": -6.67, "optB88-vdW": -6.45, "RPBE": -3.64, "signs": "agree"}, "formation_energy_eV": {"reaction": "Ni(solid) + 8 CH4(g) + 4 NH3(g) → Ni(Me-amd)2* + 13 H2(g)", "r²SCAN+rVV10": 5.02, "optB88-vdW": 3.76, "RPBE": 8.45, "signs": "agree"}, "desorption": {"about": "Whole, by detailed balance with an ideal gas, assuming that every collision sticks with no barrier, on 15 sites a nm². It may react sooner. The adsorbate's atoms vibrate harmonically on a rigid slab, with imaginary modes and those under 50 cm⁻¹ raised to that, which understates the entropy of what is loosely bound.", "°C": [200, 300, 400], "rev-vdW-DF2_zero_point_change_on_adsorbing_eV": 0.04, "free_energy_of_adsorption_at_10_Pa_eV": {"rev-vdW-DF2": [-4.43, -4.04, -3.65], "r²SCAN+rVV10": [-4.79, -4.39, -4.0], "optB88-vdW": [-4.56, -4.16, -3.77], "RPBE": [-1.75, -1.36, -0.97]}, "log10_rate_constant_per_s": {"rev-vdW-DF2": [-43.5, -31.8, -23.6], "r²SCAN+rVV10": [-47.2, -34.9, -26.3], "optB88-vdW": [-44.8, -32.9, -24.6], "RPBE": [-15.0, -8.3, -3.6], "range": [32.2, 26.6, 22.7], "range_without_RPBE": [3.7, 3.1, 2.7]}}, "in_rev-vdW-DF2": {"bonded": "Ni to 4 Al and 1 Ni; N to 1 Al (×3); C to 1 Al; N to 2 Al", "bonds_to_the_slab_Å": {"Ni1–Al(s)": [2.36, 2.43, 2.56, 2.64], "Ni1–Ni(s)": [2.75], "N6–Al(s)": [1.94], "C7–Al(s)": [2.14], "N12–Al(s)": [1.94, 2.12], "N21–Al(s)": [1.96], "N27–Al(s)": [1.97]}, "own_bonds_Å": {"Ni1–N6": 2.02, "C2–N6": 1.47, "N6–C7": 1.52, "C7–C8": 1.53, "C7–N12": 1.51, "N12–C13": 1.48, "C17–N21": 1.47, "Ni1–C22": 2.09, "N21–C22": 1.37, "C22–C23": 1.5, "Ni1–N27": 2.03, "C22–N27": 1.39, "N27–C28": 1.47}, "bader_charge_e": -3.67, "bader_charges_e": {"Ni1": -0.36, "C2": 0.32, "N6": -1.26, "C7": -0.02, "C8": 0.02, "N12": -1.46, "C13": 0.29, "C17": 0.31, "N21": -1.31, "C22": 0.75, "C23": 0.03, "N27": -1.3, "C28": 0.31}, "work_function_eV": {"clean": 4.24, "with_it": 3.21}, "d_band_centre_of_the_bonded_atoms_when_clean_eV": -1.96, "largest_move_of_a_slab_atom_Å": 0.23, "wavenumbers_cm-1": "77 94 102 106 120 133 137 151 157 176 189 198 208 222 235 245 260 271 274 277 289 309 339 359 365 370 379 406 444 488 498 500 542 597 652 730 773 776 941 991 993 1012 1017 1036 1057 1074 1077 1082 1093 1094 1096 1107 1131 1138 1159 1305 1312 1347 1357 1377 1389 1397 1402 1411 1417 1423 1425 1429 1430 1436 1439 1445 1449 1455 1461 2859 2891 2896 2904 2904 2917 2927 2956 2957 2964 2964 2973 2974 2983 2997 3005 3032 3074", "poses_and_their_eV_above_it_on_the_structures_mesh": [["Ni to 4 Al and 1 Ni; N to 1 Al (×3); C to 1 Al; N to 2 Al", 0.0], ["Ni to 4 Al and 1 Ni; N to 1 Al (×3); N to 2 Al; C to 1 Al", 0.19], ["Ni to 4 Al and 1 Ni; N to 1 Al (×4)", 0.48], ["Ni to 4 Al and 1 Ni; N to 2 Al; N to 1 Al (×2)", 0.52]], "structure_Å": "Ni1 0.00 0.00 1.42; C2 0.51 2.55 2.81; H3 0.55 3.65 2.71; H4 0.21 2.30 3.84; H5 1.53 2.19 2.65; N6 -0.37 1.94 1.81; C7 -1.78 2.51 1.74; C8 -2.19 3.27 3.00; H9 -3.23 3.60 2.89; H10 -2.12 2.67 3.93; H11 -1.58 4.17 3.14; N12 -2.74 1.38 1.46; C13 -3.23 0.68 2.66; H14 -3.91 1.31 3.26; H15 -3.80 -0.21 2.35; H16 -2.39 0.35 3.29; C17 3.40 0.05 2.85; H18 4.26 0.27 2.20; H19 3.75 -0.66 3.62; H20 3.12 0.99 3.35; N21 2.33 -0.53 2.04; C22 1.25 -1.05 2.73; C23 1.23 -1.00 4.23; H24 1.85 -1.81 4.65; H25 1.64 -0.05 4.59; H26 0.22 -1.10 4.63; N27 0.37 -1.89 2.05; C28 -0.62 -2.59 2.89; H29 -0.13 -3.32 3.54; H30 -1.32 -3.13 2.22; H31 -1.24 -1.90 3.49; Ni(s) 0.21 -0.17 -1.31; Al(s) 0.23 1.93 -0.04; Al(s) 2.28 -0.21 0.11; Al(s) -1.92 0.01 0.06; Al(s) 0.26 -2.19 0.11; Al(s) -1.81 3.80 0.04; Al(s) -3.86 1.86 -0.04"}, "doubts": ["Some of these results are doubtful; see the notes after them."], "notes_on_the_results": {"doubts": ["In DFT 1 of its 5 starts didn't stay whole, and the lowest of those became Ni(Me-amd)* + Me-amd*, so this minimum may be a high and short-lived one, whose energy is no guide to how strongly the face binds it."]}, "run_times": ["a search for a fragment's poses with the learned potential PET-MAD (157 atoms): 3,890 s on 16 vCPUs (Intel Xeon).", "relaxations with a learned potential, and not DFT (157 atoms): 28 s on one shared H100.", "rev-vdW-DF2 relaxation of a slab, 6 runs (126 to 157 atoms): 69 to 1,103 s each on 16 vCPUs (AMD EPYC, Intel Xeon).", "rev-vdW-DF2 single point on a slab, with a search for lower electronic states, 2 runs (126 atoms): 41 to 721 s each on 16 vCPUs (AMD EPYC).", "r²SCAN+rVV10 single point on a slab, with a search for lower electronic states, 2 runs (126 to 157 atoms): 311 to 490 s each on 16 vCPUs (Intel Xeon).", "optB88-vdW single point on a slab, with a search for lower electronic states, 2 runs (126 to 157 atoms): 164 to 259 s each on 16 vCPUs (AMD EPYC, Intel Xeon).", "RPBE single point on a slab, with a search for lower electronic states, 2 runs (126 to 157 atoms): 80 to 196 s each on 16 vCPUs (AMD EPYC, Intel Xeon).", "a run of the DFT code that needed more memory (157 atoms): 1,400 s on 16 vCPUs (Intel Xeon).", "rev-vdW-DF2 single point on a slab, with a search for lower electronic states (157 atoms): 286 s on 32 vCPUs (AMD EPYC).", "rev-vdW-DF2 force constants of an adsorbate by finite differences in the DFT code, 6 runs (157 atoms): 705 to 1,537 s each on 16 vCPUs (AMD EPYC, Intel Xeon)."]}